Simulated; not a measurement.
{"formula": "Mn5AuCl12", "space_group": "C2/m", "property": "Mössbauer parameters", "of": {"nucleus": "197Au"}, "method": {"name": "r²SCAN+rVV10", "program": "dft", "known_error": "Those of linear gold(I) were 11 to 38% too small, and those of square-planar gold(III) up to 1.9 mm/s off, most of all where the measured one is near zero. These runs use the DFT code's usual PAW data, as the ground state did."}, "notes": ["The hyperfine field rests on the calculated magnetic order, leaves out its orbital and dipolar parts, which can be as large, and isn't given as a value. It has hardly been tested at this nucleus, and may be several times off.", "Spin–orbit coupling is left out, which can move the gradients at and beside Au. In our tests it moved some heavy elements' by next to nothing, and Bi's in Bi₂Se₃ by over half.", "The gradients are those of the magnetic state, whose order, uneven filling of the orbitals or slight distortion can give a site a gradient or an asymmetry that the structure's symmetry forbids.", "The line was fitted to shifts from −1.47 to +2.45 mm/s, so one outside that range may be further off.", "The remaining notes are on the crystal's structure and ground state.", "r²SCAN+U+rVV10 can choose the wrong magnetic order, or give one to a crystal that really has none."], "caution": "The crystal's structure or ground state is in some doubt; see the notes after the results.", "values": {"sites": {"Au": {"isomer_shift_mm_per_s": null, "quadrupole_splitting_mm_per_s": 1.86, "Vzz_1e21_V_per_m2": 17.5, "asymmetry": 0.02, "Vzz_axis": "towards a neighbouring Cl", "contact_hyperfine_field_T": null}}}, "structure": {"cell": {"a": 6.348, "b": 11.232, "c": 11.864, "beta": 101.36}, "sites": [["Au", "2a", 0, 0, 0], ["Mn", "2d", 0, 0.5, 0.5], ["Mn", "4g", 0, 0.3259, 0], ["Mn", "4h", 0, 0.1674, 0.5], ["Cl", "4i", 0.21, 0, 0.6193], ["Cl", "4i", 0.3609, 0, 0.1135], ["Cl", "8j", 0.2098, 0.3338, 0.619], ["Cl", "8j", 0.1371, 0.1763, 0.8734]], "relaxed_in": "r²SCAN+U+rVV10 (U = 1.7 eV on Mn)", "starting_structure": "a guess, made by putting other elements into a known structure and scaling its cell"}, "ground_state": {"method": "r²SCAN+U+rVV10", "program": "dft", "energy_above_hull_meV_per_atom": 36, "magnetic_order": "antiferromagnetic"}, "notes_on_the_results": {"notes": ["The parameters are for atoms at rest. Velocities are for the γ ray of 77.3 keV. They are calculated without the U, on the structure and in the magnetic order that r²SCAN+U+rVV10 gave. The splitting has the sign of eQVzz, for the ground level's tabulated quadrupole moment Q of +547 mb (Stone, IAEA, INDC(NDS)-0833, 2021).", "At Au the isomer shift comes out as −4.19 mm/s.", "At Au the calculation gives a contact hyperfine field of size 7.0 T.", "By Löwdin's projections in the DFT code, Au's d orbitals hold 9.52 electrons, and dxy + dx²−y² − (dxz + dyz)/2 − dz² is +0.44, with z along the axis of Vzz. These counts move charge from anions to cations, so they compare only between sites with like neighbours, and to about 0.03 electron. A positive imbalance makes Vzz more positive, but uneven p orbitals, which aren't counted, often outweigh it.", "The isomer shift is against a source in Pt, from the density at the nucleus by a straight line that is fitted to the measured shifts of 12 sites. It misses those by nearly a fifth of their range, so the shift isn't given as a value.", "The remaining notes are on the crystal's structure and ground state.", "The crystal has moments on Au, which has no U, and in our tests on such compounds the gap in r²SCAN+U+rVV10 was typically a third of HSE06's."]}, "run_times": {"this_property": ["r²SCAN+rVV10 single point with electric field gradients (36 atoms, 54 k-points, spin-polarised): 45 s on 16 vCPUs (Intel Xeon).", "r²SCAN+rVV10 single point, 2 runs (36 atoms, spin-polarised): 12 s (12 k-points) and 17 s (54 k-points) on 16 vCPUs.", "r²SCAN+rVV10 single point (36 atoms, 54 k-points, spin-polarised): 87 s on 16 vCPUs (AMD EPYC).", "Together these used 43 vCPU-minutes."]}}